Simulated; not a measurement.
{"formula": "Sc6C2Bi3", "space_group": "I4/mmm", "property": "optical response and colour of a metal", "method": {"name": "r²SCAN", "program": "dft", "known_error": "In our tests on 21 metals, its reflectance near 633 nm missed the measured one by 4 percentage points in the median, but by 19 to 28 in copper, TiN and AuAl₂, and in an earlier test by 38 in VN."}, "notes": ["The spectrum is that of independent particles, without local fields or spin–orbit coupling. The free electrons' damping isn't calculated, but taken as 0.1 eV. The transitions between bands are smeared by 0.1 eV, and their lifetimes, which would smooth peaks and dips, are left out.", "A reflectance is a flat surface's at normal incidence, and the colour is that of its mirror reflection in daylight. They and ε are means over polarisations. The film is free-standing and has that mean ε, and the sunlight is AM1.5G. The sphere is far smaller than the wavelength, and a value for a range is a mean over photon energy.", "The lowest plasmon is taken as the first energy at which ε₁ rises through zero with an ε₂ under 2, or under 5 if that zero is sharp. The strongest peak of energy loss can lie far higher. Over 8 eV ε₁ often grazes zero, so the plasmon can be many eV wide, and another zero could have counted. Its energy hasn't been tested against measurement."], "values": {"unscreened_plasma_energy_of_free_electrons_eV": 1.74, "least_unscreened_plasma_energy_over_polarisations_eV": 0.79, "polarisation_of_plasmon_and_onset": "across c", "lowest_plasmon_eV": 15.79, "interband_onset_eV": null, "reflectance_percent": {"450 nm": 44, "550 nm": 41, "633 nm": 40, "650 nm": 40}, "permittivity_at_633_nm": {"ε1": 12, "ε2": 11}, "interband_ε2": {"0.5 eV": 30, "0.75 eV": 19, "1 eV": 10, "1.25 eV": 10, "1.5 eV": 8.3, "2 eV": 11, "3 eV": 17, "5 eV": 8.1}, "colour_CIELAB": {"L*": 70, "a*": 1, "b*": -4, "C*": 4}, "sunlight_absorbed_by_an_opaque_piece_percent": 59, "daylight_through_a_10_nm_film_percent": 32, "width_of_hyperbolic_range_eV": 0.0, "absorption_of_a_small_sphere_in_water_um2_per_um3": {"400 to 700 nm": 9.9, "700 to 1350 nm": 5.4}, "mean_interband_ε2_from_800_to_2500_nm": 15}, "structure": {"cell": {"a": 4.464, "c": 24.074}, "sites": [["Sc", "4e", 0, 0, 0.3127], ["Sc", "8g", 0, 0.5, 0.0862], ["C", "4e", 0, 0, 0.3999], ["Bi", "2a", 0, 0, 0], ["Bi", "4e", 0, 0, 0.1836]], "relaxed_in": "r²SCAN", "starting_structure": "a calculated one from the Alexandria database"}, "ground_state": {"method": "r²SCAN", "program": "dft", "energy_above_hull_meV_per_atom": 45, "magnetic_order": "none"}, "notes_on_the_results": {"notes": ["The free electrons' plasma energy is 1.74 eV (2.1 across c and 0.8 along c). The plasmon is given for light polarised across c, where the crystal conducts best. That polarisation's ε₁ first rises through zero at 0.60 eV, but with an ε₂ of 26 that is too damped to count as a plasmon. The lowest zero that is sharp, or has little loss, is the plasmon at 15.79 eV.", "Up to 8 eV, the mean ε₂ of the transitions between bands has a local peak of 17 at 2.9 eV. For light polarised across c, the ε₂ of the transitions between bands is already over 1 at 0.3 eV, the lowest energy that is looked at, so no onset is given. A clear window, in which it stays under 1 just above the plasmon, is looked for only where the plasmon lies under 5 eV.", "Between 0.5 and 5 eV, a small sphere of it in water absorbs with its most prominent peak at 1.28 eV, where its cross-section for each volume is 6.0 μm² per μm³ and ε is 7.4 + 10i for the polarisation that absorbs most. By 5 eV that cross-section has risen further, to 66. The sphere's plasmon needs ε₁ near −3.5 and a small ε₂.", "From 0.3 eV, the lowest energy that is looked at, to 0.59 eV, ε₁ is negative for one polarisation and positive for another, and that is the widest of several such stretches. But to count as hyperbolic it has to be larger in size than ε₂ in both, and no such range is 0.05 eV wide. Within that stretch it comes nearest at 0.32 eV, where ε is −29 + 58i across c and 36 + 30i along c."]}, "run_times": {"this_property": ["r²SCAN single point with independent-particle optics (11 atoms, 256 k-points, 128-point k-mesh for the optics, 161 bands, k·p interpolation between the k-points): 1.8 min on 4 vCPUs (AMD EPYC)."]}}